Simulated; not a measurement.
{"formula": "LaZn2Sb2", "space_group": "Cmcm", "property": "orbital make-up of the electronic states", "method": {"name": "r²SCAN, with Löwdin's projections of the states", "program": "our DFT code", "known_error": "In our tests on 61 crystals, our DFT code and VASP agreed within 0.05 eV on a centre and 1 point on a share nine times in ten, but another choice of orbitals often changes a share by 10 to 60% of itself, and typically moves a centre by 0.1 eV, or by 0.3 for an early metal's d and 0.7 for a metal's p."}, "notes": ["Our DFT code projects the states on free atoms' orbitals, made orthogonal by Löwdin's method, and our own script averages over energy, so counts and shares are approximate.", "A shell's centre is the mean energy of the middle 80% of its filled states, over all its element's atoms, and its marks are the means around their 10% and 90% points. Its count includes its share of the bonds, so a formally empty shell has one too.", "In our tests against measurement (in arXiv:1505.05245 and arXiv:2007.11150), r²SCAN put the d states of Zn and Cd 1.6 to 3.2 eV too high.", "Energies are from the Fermi level, and states are counted down to −12 eV, or −17 for La 5d, Zn 3d, Sb 5s and Sb 5p. A shell may have gaps between its marks, so its centre is a mean and needn't be a level. Weight in a distant band can pull a mark far out, and the centre too.", "Densities of states are of both spins, and are converged to about 5%, except beside narrow peaks and in dips. Those at the Fermi level are averaged over about 0.1 eV, so beside a steep edge they take in its tail.", "The d shell of La is wide enough to take in part of the neighbours' states, so its weight in the filled states and at the Fermi level can be too high.", "The f shell of La is empty in the free atom, so its count is mixed in from other states, and its weight in the filled states and at the Fermi level depends much on the projection.", "These states are calculated without spin–orbit coupling, which would split Sb 5p."], "caution": "Some of these results are doubtful; see the notes after them.", "structure": {"cell": {"a": 4.274, "b": 26.54, "c": 4.301}, "sites": [["La", "4c", 0, 0.1518, 0.25], ["Zn", "4c", 0, 0.5343, 0.25], ["Zn", "4c", 0, 0.973, 0.25], ["Sb", "4c", 0, 0.3936, 0.25], ["Sb", "4c", 0, 0.75, 0.25]], "relaxed_in": "r²SCAN", "starting_structure": "a calculated one from the Alexandria database"}, "values": {"filled_shells": {"La 5d": {"electrons_per_atom": 2.3, "centre_eV": -2.84, "lower_mark_eV": null, "upper_mark_eV": -0.7}, "La 4f": {"electrons_per_atom": 0.2, "centre_eV": -1.65, "lower_mark_eV": -5.0, "upper_mark_eV": -0.2}, "Zn 3d": {"electrons_per_atom": 10.0, "centre_eV": -7.88, "lower_mark_eV": -8.4, "upper_mark_eV": -7.5}, "Sb 5s": {"electrons_per_atom": 1.6, "centre_eV": -9.49, "lower_mark_eV": -11.1, "upper_mark_eV": -5.4}, "Sb 5p": {"electrons_per_atom": 3.7, "centre_eV": -2.92, "lower_mark_eV": -5.9, "upper_mark_eV": -1.1}}, "states_at_the_fermi_level_per_eV_per_atom": 0.36, "mean_states_per_eV_per_atom_in_ranges_from_the_fermi_level": {"−1.5 to 0 eV": 0.32, "−0.3 to 0 eV": 0.34, "0 to 0.3 eV": 0.41, "0 to 1.5 eV": 0.47}, "shares_at_the_fermi_level_percent": {"Sb 5p": 30, "La 5d": 19, "La 4f": 6, "Sb 5s": 3, "Zn 3d": 1, "the rest": 41}, "states_at_the_fermi_level_per_eV_per_atom_of_its_element": {"La 5d": 0.35, "La 4f": 0.11, "Zn 3d": 0.009, "Sb 5s": 0.024, "Sb 5p": 0.27}}, "ground_state": {"method": "r²SCAN", "program": "our DFT code", "energy_above_hull_meV_per_atom": 118, "magnetic_order": "none"}, "notes_on_the_results": {"notes": ["Part of La 5d lies far down, among the s bands, which pull its lower mark down to −8.5 eV, so that isn't given as a value.", "Within 1.5 eV of the Fermi level the density of states, per eV and atom and averaged over about 0.1 eV, is highest (0.82) at the upper end of that range. Within 1.5 eV of the Fermi level it is lowest (0.18) at −1.05 eV.", "The rest of the states lies in shells that aren't named, such as most elements' outer s, or in no orbital, as between the atoms. At the Fermi level it is so large that the named shells are a poor description. Most metals' empty p shells aren't projected on, so their neighbours' counts and shares take in part of that weight."]}, "run_times": {"this_property": ["Our DFT code, r²SCAN single point with density of states (10 atoms, 648 k-points, 3,840-point k-mesh for the density of states): 1.9 min on 16 vCPUs (Intel Xeon)."]}}